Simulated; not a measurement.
{"formula": "UCl3F", "space_group": "C2/m", "property": "magnetic ground state among collinear orders", "method": {"name": "r²SCAN+rVV10", "program": "dft", "known_error": "On compounds of Ce, Yb and the actinides in our tests, it told rightly whether a magnet has a net moment or is an antiferromagnet in 29 of 41, and gave moments to 30 of 43 that have no magnetic order. Its competing phases and elements may have used any of our builds. Put on one zero, their energies agreed within 0.13 meV per atom in nine of ten, but about one magnetic run in fifty ended in another state."}, "notes": ["The moments are spins alone, and a site's is that within a sphere whose radius is about 0.4 of its atom's shortest bond.", "A label such as Cl1 counts that element's sites, in the structure's order.", "The values with spin–orbit coupling rest on a further run, with no atom moved and the spins started along c. All the others leave it out. A small change in an actinide's spin doesn't show that the coupling matters little.", "A partly filled 5f shell has several states in r²SCAN, and a calculation can end in one that is up to 0.1 eV per atom above the lowest, with another gap and another ranking of the magnetic orders. In our tests against measurement, r²SCAN bound uranium's fluorides and chlorides too strongly, by 0.06 to 0.24 eV per atom, and most at its highest valences.", "The moments on uranium are the spins alone, without the orbital moment, which opposes the spin and is usually as large or larger. The real moments on uranium, and their order, may be quite different, or they may vanish.", "r²SCAN puts the filled 5f levels of uranium too high and the empty ones too low, so the real gap may be much wider than r²SCAN's, as it was by 1.5 to 2 eV in our tests of three dioxides.", "With spin–orbit coupling a gap in r²SCAN+rVV10 is usually too narrow, so it needn't be nearer the real one than the gap without."], "caution": "Some of these results are doubtful; see the notes after them.", "structure": {"cell": {"a": 10.646, "b": 8.345, "c": 7.591, "beta": 136.2}, "sites": [["U", "4i", 0.1282, 0, 0.3625], ["Cl", "4i", 0.2039, 0, 0.7777], ["Cl", "8j", 0.047, 0.3101, 0.3116], ["F", "4i", 0.1551, 0, 0.1063]], "relaxed_in": "r²SCAN+rVV10", "starting_structure": "a calculated one from the Alexandria database"}, "values": {"magnetic_order": "ferromagnetic", "kind_of_order_is_decided_in_this_method": false, "net_moment_μB_per_formula_unit": 2.0, "magnetisation_T": 0.2, "site_moments_μB": {"U": 1.66, "Cl1": -0.03}, "with_spin_orbit": {"sizes_of_spin_moments_μB": {"U": 1.58}, "net_spin_moment_μB_per_formula_unit": 1.92}, "without_it_on_the_same_k_points": {"sizes_of_spin_moments_μB": {"U": 1.66}, "net_spin_moment_μB_per_formula_unit": 2.0}, "list_of_orders": [{"order": "parallel spins", "energy_meV_per_magnetic_atom": 0}, {"order": "spins opposed in all of the U–U pairs at 4.01 Å, none at 4.47 Å and none at 4.55 Å", "energy_meV_per_magnetic_atom": 0.6}, {"order": "spins opposed in none of the U–U pairs at 4.01 Å, none at 4.47 Å and half at 4.55 Å", "energy_meV_per_magnetic_atom": 0.7}, {"order": "spins opposed in all of the U–U pairs at 4.01 Å, none at 4.47 Å and half at 4.55 Å", "energy_meV_per_magnetic_atom": 1.2}]}, "ground_state": {"method": "r²SCAN+rVV10", "program": "dft", "energy_above_hull_meV_per_atom": 23}, "notes_on_the_results": {"notes": ["By their coarse meshes of k-points, the list's energies can be several meV off.", "The crystal's relaxation moved far from the starting structure.", "The crystal's strongest bonds, judged by their lengths, formed layers before its relaxation, and now form a three-dimensional network.", "The magnetic order is undecided, since the lowest states are too close to rank with confidence. One of them has opposed spins and no net moment, and the values are for another.", "This is the lowest state found from 18 collinear starts. The list's distances and energies, per U, are from rougher runs with fewer k-points, on the structure relaxed from parallel spins. With the full k-points, and relaxed only where that promised a gain, the best other state lies 0.6 meV per U higher. The gap depends on the order: in r²SCAN+rVV10 and on the same k-points, another state, with opposed spins and no net moment, has a gap that is 0.09 eV wider. In the rougher runs, an opposed order at +3.1 meV per U has a gap in r²SCAN+rVV10 that is 0.19 eV wider than parallel spins'. The list leaves out further states, from +1.7 up."]}}